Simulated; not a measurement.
{"formula": "Rb3Sc3ZrSe8", "space_group": "R-3m", "property": "Bader charges", "method": {"name": "r²SCAN+rVV10, with Bader's analysis of the density", "program": "our DFT code", "known_error": "In our tests on over 100 crystals, our DFT code's and VASP's mean charges of an element differed by 0.01 e in the median, and by about 0.3 e at most, in perchlorates, where our DFT code's match a calculation with all the electrons."}, "notes": ["Sites are numbered by element in the order of the structure's list, and are given only where an element's atoms differ by 0.05 e or more.", "A Bader charge is not an oxidation state: in a salt it's usually smaller, and in an alloy it also counts how the atoms share the space.", "Our own script averages the atoms' charges, and gives any maximum of the density on a bond between two like atoms of a non-metal or metalloid to those atoms.", "The remaining notes are on the crystal's structure and ground state.", "The gap in r²SCAN+rVV10 is typically 20 to 30% too narrow, by our tests."], "structure": {"cell": {"a": 7.844, "c": 24.005}, "sites": [["Rb", "9d", 0.5, 0, 0.5], ["Sc", "9e", 0.5, 0, 0], ["Zr", "3a", 0, 0, 0], ["Se", "6c", 0, 0, 0.2711], ["Se", "18h", 0.1665, 0.8335, 0.0627]], "relaxed_in": "r²SCAN+rVV10", "starting_structure": "a calculated one from the Alexandria database"}, "values": {"mean_charges_e": {"Rb": 0.8, "Sc": 1.82, "Zr": 2.09, "Se": -1.24}, "charges_of_unlike_sites_e": {"Se1": -1.29, "Se2": -1.23}, "mean_basin_volumes_Å3": {"Rb": 27.8, "Sc": 10.8, "Zr": 13.5, "Se": 35.7}}, "ground_state": {"method": "r²SCAN+rVV10", "program": "our DFT code", "energy_above_hull_meV_per_atom": 1, "magnetic_order": "none"}, "notes_on_the_results": {"notes": ["The basins leave out 3% of the cell, where the density is under 0.001 electrons per bohr³."]}, "run_times": {"this_property": ["Our DFT code, r²SCAN+rVV10 single point with Bader charges (15 atoms, 108 k-points): 44 s on 4 vCPUs (Intel Xeon)."]}}